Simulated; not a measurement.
{"formula": "Sr2FeH6", "space_group": "Fm-3m", "property": "effective masses", "method": {"name": "r²SCAN without spin–orbit coupling or phonons, as the bare bands' conductivity masses, averaged over each edge's carriers at 300 K", "program": "The DFT code and BoltzTraP2 26.3.1"}, "notes": ["The distance to the next band is the least at one k-point, among the states within 0.1 eV of the edge.", "Spin–orbit coupling splits a degenerate valence top, and in our tests on nine cubic crystals made the holes' density-of-states mass 1.8 times lighter.", "The remaining notes are on the crystal's structure and ground state.", "The gap in r²SCAN is typically 20 to 30% too narrow, by our tests."], "caution": "Some of these results are doubtful; see the notes after them.", "values": {"electron_mass_mₑ": 1.3, "electron_density_of_states_mass_mₑ": 2.7, "effective_density_of_conduction_states_at_300_K_per_cm3": 1.1e+20, "conduction_bottom_at": "X", "distance_to_the_next_conduction_band_eV": 1.34, "hole_mass_mₑ": 26, "hole_density_of_states_mass_mₑ": 39, "effective_density_of_valence_states_at_300_K_per_cm3": 6.2e+21, "valence_top_at": "Γ", "distance_to_the_next_valence_band_eV": 0.0}, "structure": {"cell": {"a": 7.403}, "sites": [["Sr", "8c", 0.25, 0.25, 0.25], ["Fe", "4a", 0, 0, 0], ["H", "24e", 0.218, 0, 0]], "relaxed_in": "r²SCAN", "starting_structure": "a calculated one from the Materials Project"}, "ground_state": {"method": "r²SCAN", "program": "dft", "energy_above_hull_meV_per_atom": 0, "magnetic_order": "none"}, "notes_on_the_results": {"notes": ["Three bands meet at the valence top.", "The gap of these bands, 1.86 eV, is well under HSE06's with spin–orbit coupling, 3.70, but HSE06 can overstate the gaps of such compounds, so either may be the nearer."], "on_the_method": {"known_error": "We have no test on bands as narrow as its holes', whose masses depend strongly on the functional, and whose real carriers often hop as small polarons."}}, "run_times": {"this_property": ["r²SCAN single point with band energies, 4 runs (9 atoms, 5×5×5 k-mesh): from 3 s (bands at 1 k-point) to 8 s (bands at 138 k-points) on 4 vCPUs (AMD EPYC), summing to 22 s.", "r²SCAN single point with band energies, 2 runs (9 atoms, 5×5×5 k-mesh, bands at 320 k-points): 6 to 8 s each on 16 vCPUs (AMD EPYC).", "BoltzTraP2, band interpolation and Boltzmann transport (9 atoms, 4 bands, 250 irreducible k-points): 8 s on 4 vCPUs (AMD EPYC).", "Together these used 5.7 vCPU-minutes."]}}